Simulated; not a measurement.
{"formula": "MnCoP2", "space_group": "P2_1/m", "property": "altermagnetism and spin splitting", "method": {"name": "r²SCAN", "program": "dft", "known_error": "Its classing of a given order agreed with a second analysis for all 137 antiferromagnets in our tests, so it is as sure as the calculated order and structure."}, "notes": ["The remaining notes are on the crystal's structure and ground state.", "r²SCAN puts the magnetic metals Cr, Fe and Co too low in energy beside many of their compounds, so one that has been made can seem unstable, most of all where that element is among its competing phases.", "r²SCAN can give a metal moments that are too large, or that the real one lacks, and can choose the wrong order."], "structure": {"cell": {"a": 5.098, "b": 3.202, "c": 5.708, "beta": 90.42}, "sites": [["Mn", "2e", 0.0011, 0.25, 0.197], ["Co", "2e", 0.5006, 0.25, 0.2951], ["P", "2e", 0.1933, 0.25, 0.5714], ["P", "2e", 0.6894, 0.25, 0.9227]], "relaxed_in": "r²SCAN", "starting_structure": "a calculated one from the Open Quantum Materials Database"}, "values": {"is_altermagnet": false, "largest_spin_moment_within_a_sphere_μB": 1.77}, "ground_state": {"method": "r²SCAN", "program": "dft", "energy_above_hull_meV_per_atom": 52, "magnetic_order": "antiferromagnetic"}, "notes_on_the_results": {"notes": ["In the calculated order, spins are parallel out to 3.20 Å, and opposed in all of the Mn–Mn pairs at 3.81 Å and in all at 5.10 Å. The real crystal's pattern can be another.", "It isn't an altermagnet, since a translation takes one spin's atoms to the other's, which makes the two spins' bands the same at every k-point. None of the orders that were searched is one."]}}